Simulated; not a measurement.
{"formula": "Cu2V2O7", "space_group": "Fdd2", "property": "pair of antisites", "of": {"defect": "Cu and V on each other's sites", "charge": 0}, "method": {"name": "r²SCAN supercell, relaxed in a fixed cell", "program": "dft", "known_error": "It wasn't checked against measurement; in seven tests a larger cell changed it by up to 0.34 eV, and may change it by more where the two atoms aren't neighbours or leave their sites."}, "notes": ["Two nearby atoms of unlike elements, from among Cu and V, were exchanged in an antiferromagnetic supercell of 88 atoms that repeats every 10.7 Å, and all atoms were relaxed in the fixed cell.", "Only the neutral defect was calculated, though in a crystal with a gap a charged one may cost less.", "The remaining notes are on the crystal's structure and ground state.", "A real form can lie above another if it is made at high pressure or temperature. DFT can also misrank two forms, as r²SCAN puts rutile above anatase, and hcp Co above bcc.", "r²SCAN can choose the wrong magnetic order, or give one to a crystal that really has none."], "caution": "The crystal's structure or ground state is in some doubt; see the notes after the results.", "values": {"energy_to_exchange_two_nearby_atoms_eV": 2.32}, "structure": {"cell": {"a": 8.594, "b": 20.524, "c": 6.371}, "sites": [["Cu", "16b", 0.1184, 0.0851, 0], ["V", "16b", 0.0958, 0.3002, 0.7309], ["O", "8a", 0, 0, 0.3985], ["O", "16b", 0.0562, 0.248, 0.2713], ["O", "16b", 0.0586, 0.3563, 0.5279], ["O", "16b", 0.0987, 0.0883, 0.7036]], "relaxed_in": "r²SCAN", "starting_structure": "a measured one from the Crystallography Open Database"}, "ground_state": {"method": "r²SCAN", "program": "dft", "energy_above_hull_meV_per_atom": 8, "magnetic_order": "antiferromagnetic"}, "notes_on_the_results": {"notes": ["The cheapest pair is Cu–V (3.40 Å), whose exchange takes 2.32 eV.", "The mean distance to the atoms that were nearest to each site goes from 1.92 to 1.79 Å with V on Cu's site (4 O, which end at 1.58 to 1.88 Å) and from 1.72 to 2.03 Å with Cu on V's site (4 O, which end at 1.78 to 2.68 Å). The distances that shorten by 0.4 Å or more, to under 3.6 Å, are 1 O–V from 2.55 to 2.00 Å, 2 Cu–O from 2.55 to 1.94 Å, 1 V–V from 3.81 to 3.39 Å, 1 Cu–V from 3.81 to 3.36 Å, 1 Cu–Cu from 3.81 to 3.16 Å, 1 O–V from 3.49 to 2.88 Å and 8 more, which may include new bonds. Besides, 2 O move by 0.6 to 0.7 Å.", "The exchanged atoms' moments: Cu +0.6 μB, against −0.6 on its own site. Each is counted in a sphere whose size follows the atom's shortest bond, so part of a change can come from that. It has a net moment of 2.00 μB. The crystal's gap in r²SCAN is 1.38 eV, and the swap leaves 5.0 electrons in it, about 0.5 eV above the valence band. Its empty levels lie down to about 0.2 eV under the conduction band, and further filled levels lie up to about 0.3 eV above the valence band.", "A learned potential (PET-OMat) finds the crystal itself ready to distort, which may be its own error, so DFT started from the undistorted crystal. Other minima weren't looked for, and one may be lower. Also relaxed: Cu–V (3.33 Å), 0.18 eV higher; Cu–V (3.16 Å), 0.63 eV higher.", "The remaining notes are on the crystal's structure and ground state.", "The crystal lies 8 meV per atom above another structure of this formula, a measured one (COD 9009357) in space group C2/c.", "Without a U, the gap in r²SCAN of a compound with moments on an open d shell can be several times too narrow."]}, "run_times": {"this_property": ["The learned potential PET-OMat, relaxations of a supercell with an antisite pair (88 atoms, 3 defect positions): 1.8 min on 16 vCPUs (Intel Xeon).", "r²SCAN relaxation in a fixed cell, 6 runs (88 atoms, 9 k-points, spin-polarised): from 2.7 min (7 steps) to 11 min (20 steps) on 16 vCPUs (AMD EPYC), summing to 36 min.", "r²SCAN single point, 11 runs (spin-polarised): from 25 s (22 atoms, 72 k-points) to 3.8 min (88 atoms, 18 k-points) on 16 vCPUs (AMD EPYC), summing to 20 min.", "r²SCAN single point (22 atoms, 36 k-points, spin-polarised): 37 s on 4 vCPUs (AMD EPYC).", "Together these used 16 vCPU-hours.", "Its runs, timed or not, include those on the perfect crystal."]}}